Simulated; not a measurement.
{"formula": "LaMgGaGe2", "space_group": "P3m1", "property": "band gap", "method": {"name": "HSE06, without phonons or spin–orbit coupling", "program": "dft", "known_error": "In our tests HSE06 closed several narrow gaps, of up to 0.3 eV, and an optical one of 0.75 eV. A zero can also be false where the real crystal has a lower symmetry."}, "caution": "The crystal's structure or ground state is in some doubt; see the notes after the results.", "values": {"band_gap_eV": 0.0}, "structure": {"cell": {"a": 4.365, "c": 7.148}, "sites": [["La", "1a", 0, 0, 0], ["Mg", "1b", "1/3", "2/3", 0.3662], ["Ga", "1c", "2/3", "1/3", 0.6226], ["Ge", "1b", "1/3", "2/3", 0.7488], ["Ge", "1c", "2/3", "1/3", 0.2562]], "relaxed_in": "r²SCAN", "starting_structure": "a guess, made by putting other elements into a structure that a learned potential had relaxed, and scaling its cell"}, "ground_state": {"method": "r²SCAN", "program": "dft", "energy_above_hull_meV_per_atom": 29, "band_gap_eV": 0.0, "magnetic_order": "none"}, "notes_on_the_results": {"notes": ["The valence and conduction bands overlap, by at least 0.11 eV.", "The remaining notes are on the crystal's structure and ground state.", "The ground state's bands, in r²SCAN, touch or overlap only slightly, and that functional can close a real gap."]}, "run_times": {"this_property": ["HSE06 single point with band energies (5 atoms, 144 k-points, bands at 2 k-points): 21 s on 16 vCPUs (AMD EPYC)."]}}